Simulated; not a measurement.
{"formula": "Sr3OsO6", "space_group": "P-1", "property": "surface energy and work function", "of": {"face": "(0 1 0)", "termination": "half a plane of Sr, with O at 0.98 Å beneath it as cut"}, "method": {"name": "r²SCAN on a slab", "program": "dft"}, "notes": ["The cut leaves half of one plane on each side, and a face that ends in a whole plane can have very different values.", "The cut breaks 16.5 Sr–O (2.38 to 2.56 Å) bonds per nm², besides 13.2 Sr–O (3.32 to 3.33 Å) contacts, for the two new faces together.", "The slab is bare and stoichiometric. A learned potential (PET-OMat) chose its cut and starting positions, from which r²SCAN relaxed it, with its middle held.", "The values leave out spin–orbit coupling.", "The remaining notes are on the crystal's structure and ground state.", "Without a U, r²SCAN can turn an insulating oxide or halide with moments into a metal.", "The magnetic orders were compared without spin–orbit coupling, which is strong on Os, and can change which is lowest.", "r²SCAN can give a metal moments that are too large, or that the real one lacks, and can choose the wrong order."], "caution": "Some of these results are doubtful; see the notes after them.", "structure": {"cell": {"a": 5.825, "b": 5.846, "c": 5.914, "alpha": 90.05, "beta": 118.63, "gamma": 119.01}, "sites": [["Sr", "1a", 0, 0, 0], ["Sr", "2i", 0.4953, 0.2598, 0.7248], ["Os", "1g", 0, 0.5, 0.5], ["O", "2i", 0.0238, 0.7999, 0.362], ["O", "2i", 0.0687, 0.6798, 0.816], ["O", "2i", 0.4542, 0.6741, 0.6787]], "relaxed_in": "r²SCAN", "starting_structure": "a calculated one from the Open Quantum Materials Database", "slab": {"atoms": 60, "thickness_A": 14.6, "surface_cell": {"a": 5.91, "b": 10.23, "gamma": 88.1}}}, "values": {"surface_energy_J_per_m2": null, "work_function_eV": null}, "ground_state": {"method": "r²SCAN", "program": "dft", "energy_above_hull_meV_per_atom": 30, "magnetic_order": "antiferromagnetic"}, "notes_on_the_results": {"notes": ["Those differ slightly, which adds to the error of any difference between the runs, and can by itself fail a check.", "More than 3.5 Å below the face, neighbouring atoms move 0.5 Å against each other as the slab relaxes, so it may no longer be a piece of this crystal. So its figures are unreliable, and none is given as a value.", "The remaining notes are on the crystal's structure and ground state.", "The crystal lies 30 meV per atom above another structure of this formula, one built by analogy with a form of Sr₃TeO₆, in space group P-1 too but with its atoms arranged differently.", "Spin–orbit coupling takes the ground state's density of states at the Fermi level from 0.20 to 0.01 per eV per atom."], "on_the_method": {"known_error": "None applies, since it gives no value."}}, "run_times": {"this_property": ["The learned potential PET-OMat, first guess at the structure, which DFT may not use (20 atoms): 12 s on 4 vCPUs (AMD EPYC).", "The learned potential PET-OMat, screening and relaxations of candidate slabs, 3 runs (at most 96 atoms): from 2.0 min (1 face) to 9.6 min (12 faces) on 16 vCPUs (AMD EPYC), summing to 14 min.", "r²SCAN relaxation in a fixed cell, 5 runs (spin-polarised, cell with vacuum): from 5.7 min (40 atoms, 49 k-points, 7 steps) to 9.0 min (80 atoms, 25 k-points, 9 steps) on 16 vCPUs (AMD EPYC), summing to 34 min.", "r²SCAN single point, 9 runs (spin-polarised): from 82 s (20 atoms, 840 k-points) to 9.8 min (80 atoms, 49 k-points, cell with vacuum) on 16 vCPUs (AMD EPYC), summing to 46 min.", "r²SCAN relaxation in a fixed cell, 2 runs (60 atoms, 28 k-points, spin-polarised, cell with vacuum): 55 min (7 steps) and 98 min (12 steps) on 16 vCPUs (AMD EPYC).", "r²SCAN single point, 2 runs (60 atoms, 60 k-points, spin-polarised, cell with vacuum): 52 to 55 min each on 16 vCPUs (AMD EPYC).", "Together these used 94 vCPU-hours.", "These runs were for 7 cuts of its faces together."]}}